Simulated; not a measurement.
{"property": "formation energy and charge levels of a defect in a 2D semiconductor or insulator", "host": "monolayer GaS (GaSe type)", "formula": "GaS", "defect": "I on a site of S", "symbol": "I_S", "series": ["Atoms on a site of S, in monolayer GaS, with what is put in changing", "Monolayers with I on the site of an anion, with the host changing"], "method": "Plane-wave PAW DFT in our DFT code, on a free-standing monolayer that repeats only in its plane, with no symmetry and no vibrations. r²SCAN+rVV10 made 68 rough relaxations in a cell of 48 sites at one k-point, from different sites, remade bonds, random moves and net spins, and from the lowest neutral shapes among 120 relaxations in a learned potential. The search had no starts from the learned potential PET-MAD. In 3,051 other cases its starts gave a neutral form over 0.1 eV (4% of a typical gap) below the other first starts' in 1.0%, and such a form of another defect in 2.4%. That test covered only neutral states. r²SCAN+rVV10 relaxed the lowest few at each charge in the main cell of 144 sites at Γ, and HSE06, which has no dispersion here, relaxed the lowest few of those, and each charge's shape at the next. r²SCAN+rVV10 also tried HSE06's lowest. rev-vdW-DF2 relaxed only r²SCAN+rVV10's lowest, or failing that HSE06's. Each of these three functionals has its own lattice, which is held. Forces were brought under 0.025 eV/Å. The charges from −2 to +2 were tried. The screened hybrid is a single point on HSE06's structure. It is r²SCAN with a share of exact exchange that follows the sheet's calculated screening, from 15% at short range to 100% at long range. Spin–orbit coupling is only in the values that name it, which are single points with any moment along the normal. Each listed charge's lowest state in the main cell was tested by our DFT code's search for lower electronic states. A charged cell is corrected to a lone defect by our own form of the dielectric-slab correction (after Komsa and others, Phys. Rev. X 4, 031044), with r²SCAN+rVV10's static polarisabilities and the far atoms' potentials.", "lab_check_and_known_error": "This kind missed its lab check for levels, sites and ionisation energies, and passed it for the type of doping. The levels were measured by tunnelling in Mo and W dichalcogenides on substrates, while these sheets are free, and are themselves uncertain by 0.1 to 0.35 eV. With spin–orbit shifts added, HSE06's one-electron levels missed 21 measured depths by 0.30 eV on average (14% of the gap, against a mark of 10%), mostly by being shallower, and ordered 87% of clearly different pairs rightly. Its charge transition levels missed 12 by 0.29 eV (15%), the screened hybrid's by 0.27 (14%), and both ordered only 55% rightly. HSE06 had the measured type of doping in 24 of 26 cases, and the site, shape or spin in 10 of 14, some of them measured on thicker crystals, and two hosts' ionisation energies missed by 3% on average. Before doubtful measurements were set aside those were 25 of 29, 10 of 15 and, for three hosts, 6%. No formation energy was checked against a measurement. In r²SCAN+rVV10, and mostly in Mo and W dichalcogenides, a cell about twice as large moved formation energies and levels by 0.02 eV on average (under 1% of the mean energy or gap), though a shallow carrier's can move by 0.2. In that functional VASP repeated 49 formation energies to 0.02 eV on average (0.7% of their mean size), and 99 levels to under 0.01 eV (0.3% of the gap). In 59 cases from across this kind, a search with three times the starts found an HSE06 state that was over 0.1 eV lower (4% of a typical gap) at 10 of 195 charges, by up to 0.85 eV, though at none in a Mo or W dichalcogenide.", "definitions": "A defect counts as named while its guests stay near their sites and no other atom leaves its own by most of a bond. Other defects of the same atoms, such as swaps, weren't searched in full. Charge transition levels are thermodynamic, between the lowest shapes and spins found at each charge, and include the weakly screened energy of charging a sheet in vacuum. Of the band gaps, only the screened hybrid's and G₀W₀'s have that energy too, so a level just beyond another method's edge (a negative depth) can be inside a free sheet's gap. The screened hybrid's depths can be a few tenths of an eV too large, as its gap is mostly wider than G₀W₀'s and lacks spin–orbit coupling. A substrate or a dielectric would narrow the gap, and make donors and acceptors shallower. A carrier spreads over the cell if its mean weight on the outer half of the atoms is over 60% of that on all. A charge that is only such a carrier isn't counted, and a method that doesn't hold a charge has no value for its levels. A defect that is positive at mid-gap acts as a donor, and one that is negative as an acceptor, while a neutral one may still be a deep trap. There two charges are given where a level lies within 0.1 eV, and a neutral defect's spread carrier counts as given up. The screening length is 2π times the in-plane polarisability. One-electron levels are Kohn–Sham eigenvalues above that method's valence band, aligned by the far atoms with no charge correction. They're among the ten bands on either side of the last filled one, less those that spread over the cell. Without spin or spin–orbit coupling each holds two electrons. HSE06's solid reservoirs have r²SCAN+rVV10's cells, which are scaled to its own minimum unless they hold layers, chains or molecules. In a limit that is rich in one of the host's elements, the monolayer sets the other's, and no further compound is considered. A method in which the monolayer is unstable against its elements has no such limits. Heights count from the bent sheet, and nearest atoms are in Å from the defect's middle, with z along the normal. Moments are Hirshfeld's. A small v is a vacancy.", "notes": ["At the charge +2, r²SCAN+rVV10 didn't hold a further hole at the defect.", "At the charge -2 an atom drifted away from the sheet in at least one method, so the levels and the stable charges leave it out."], "host_values": {"lattice_constants_Å": {"HSE06": [3.598], "r²SCAN+rVV10": [3.577], "rev-vdW-DF2": [3.61]}, "bonds_in_HSE06_Å": {"Ga–S": [2.33], "Ga–Ga": [2.46]}, "band_gap_eV": {"HSE06": 3.24, "screened hybrid": 4.29, "r²SCAN+rVV10": 2.81, "rev-vdW-DF2": 2.43, "r²SCAN+rVV10 with spin–orbit coupling": 2.8, "G₀W₀ from r²SCAN, on HSE06's structure": 4.25}, "valence_band_from_the_vacuum_eV": {"HSE06": -6.78, "screened hybrid": -7.34, "r²SCAN+rVV10": -6.49, "rev-vdW-DF2": -6.45, "r²SCAN+rVV10 with spin–orbit coupling": -6.49}, "static_screening_length_in_r²SCAN+rVV10_Å": 32.8, "carriers_trapped_by_the_perfect_sheet": {"about": "In the same cells and methods, the sheet with no defect was searched for a pair of holes or of electrons that traps itself, from joined atoms and broken bonds, and in HSE06 for a single carrier, from a few distortions. A positive depth means that they are lower trapped than in the band, and a negative one that the state is metastable. No barrier to trapping was calculated, and none of this was checked against a measurement.", "states": [{"carriers": "two electrons", "structure_in_HSE06": "Of the host's atoms, these have drawn together: Ga–Ga from 4.36 to 2.71 Å. Of the host's atoms, these have drawn apart: Ga–S from 2.33 to 3.26 Å and Ga–S from 2.33 to 3.27 Å.", "transition": "(0/-2)", "below_the_conduction_band_eV": {"HSE06": -0.64, "screened hybrid": -0.13, "r²SCAN+rVV10": -0.77}}, {"carriers": "a hole", "structure_in_HSE06": "No bond is made or broken. The largest moment is 0.12 μB, on Ga.", "transition": "(+1/0)", "above_the_valence_band_eV": {"HSE06": -0.27, "screened hybrid": 0.25}}, {"carriers": "two holes", "structure_in_HSE06": "Of the host's atoms, these have drawn apart: Ga–Ga from 2.46 to 4.32 Å.", "transition": "(+2/0)", "above_the_valence_band_eV": {"HSE06": -0.43, "screened hybrid": 0.01, "r²SCAN+rVV10": -0.83}}]}, "formation_energy_eV_per_formula_unit": {"HSE06": -1.55, "r²SCAN+rVV10": -1.46, "rev-vdW-DF2": -1.28}}, "formation_energy_when_neutral_eV": {"from solid I (Cmce) and α-S": {"HSE06": 2.41, "r²SCAN+rVV10": 2.49, "rev-vdW-DF2": 2.28}, "on the two limits": "They are lower bounds, since a guest's own compounds with the host's elements may form first, which can raise them by several eV.", "Ga-rich, with I from solid I (Cmce)": {"HSE06": 0.86, "r²SCAN+rVV10": 1.02, "rev-vdW-DF2": 1.0}, "S-rich, with I from solid I (Cmce)": {"HSE06": 2.41, "r²SCAN+rVV10": 2.49, "rev-vdW-DF2": 2.28}}, "charge_with_the_Fermi_level_at_mid_gap": {"HSE06": "+1", "screened hybrid": "+1", "r²SCAN+rVV10": "+1", "rev-vdW-DF2": "+1"}, "charges_stable_within_the_gap": {"HSE06": [1, 0, -1], "screened hybrid": [1, 0, -1]}, "charge_transition_levels": [{"transition": "(+1/0)", "from_the_vacuum_eV": {"HSE06": -4.54, "screened hybrid": -4.6, "r²SCAN+rVV10": -4.59, "rev-vdW-DF2": -4.72, "r²SCAN+rVV10 with spin–orbit coupling": -4.59}, "above_the_valence_band_eV": {"HSE06": 2.24, "screened hybrid": 2.74, "r²SCAN+rVV10": 1.9, "rev-vdW-DF2": 1.73, "r²SCAN+rVV10 with spin–orbit coupling": 1.9}, "below_the_conduction_band_eV": {"HSE06": 1.0, "screened hybrid": 1.56, "r²SCAN+rVV10": 0.9, "rev-vdW-DF2": 0.7, "r²SCAN+rVV10 with spin–orbit coupling": 0.91}}, {"transition": "(0/-1)", "from_the_vacuum_eV": {"HSE06": -4.43, "screened hybrid": -4.37, "r²SCAN+rVV10": -4.47, "rev-vdW-DF2": -4.77, "r²SCAN+rVV10 with spin–orbit coupling": -4.48}, "above_the_valence_band_eV": {"HSE06": 2.34, "screened hybrid": 2.96, "r²SCAN+rVV10": 2.02, "rev-vdW-DF2": 1.68, "r²SCAN+rVV10 with spin–orbit coupling": 2.01}, "below_the_conduction_band_eV": {"HSE06": 0.9, "screened hybrid": 1.33, "r²SCAN+rVV10": 0.78, "rev-vdW-DF2": 0.75, "r²SCAN+rVV10 with spin–orbit coupling": 0.79}}], "agreement_of_the_methods": "HSE06, r²SCAN+rVV10 and rev-vdW-DF2 agree on the sign of the formation energy from the elements, and span 0.21 eV, or 8% of the largest. HSE06, screened hybrid, r²SCAN+rVV10 and rev-vdW-DF2 agree on its charge at mid-gap. From the vacuum, the 4 functionals' (+1/0) levels span 0.18 eV, or 6% of HSE06's gap. From the vacuum, the 4 functionals' (0/-1) levels span 0.40 eV, or 12% of HSE06's gap.", "states": [{"charge": 1, "method": "HSE06", "net_spin_μB": 0, "structure": "One I lies 0.39 Å outwards from a site of S, with 3 Ga at 2.77 Å.", "Bader_charges_e": ["I -0.35"], "one_electron_levels_in_the_gap_eV": {"HSE06": ["2.98: empty, 62% on Ga, 33% on S, 5% on I", "3.15 (×2): empty, 63% on Ga, 30% on S, 7% on I"], "r²SCAN+rVV10 with spin–orbit coupling": ["2.53 (×2): empty", "2.66 (×4): empty"]}, "charge_correction_eV": 0.8, "nearest_atoms": ["I 0.00 0.00 2.71", "Ga 0.00 -2.33 1.22", "Ga -2.02 1.17 1.22", "Ga 2.02 1.16 1.22", "S -3.67 0.00 2.33", "S -1.83 3.17 2.33", "S 1.83 -3.18 2.33", "S 3.66 0.00 2.33", "S 1.83 3.17 2.33", "S -1.83 -3.17 2.33"]}, {"charge": 0, "method": "HSE06", "net_spin_μB": 1, "structure": "One I lies 0.47 Å outwards from a site of S, with 2 Ga at 2.68 Å. From it, that site's other neighbours are 1 Ga at 3.42 Å.", "largest_moments_μB": ["Ga 0.29", "Ga 0.09", "Ga 0.06", "Ga 0.06", "S 0.06"], "Bader_charges_e": ["I -0.38"], "one_electron_levels_in_the_gap_eV": {"HSE06": ["1.96: up, filled, 66% on Ga, 32% on S", "2.94: down, empty, 64% on Ga, 34% on S"], "r²SCAN+rVV10 with spin–orbit coupling": ["1.75: filled", "2.47: empty", "2.75: empty"]}, "nearest_atoms": ["I 0.00 0.00 2.78", "Ga 1.89 1.14 1.25", "Ga -0.04 -2.20 1.25", "Ga -2.51 1.45 0.97", "S -3.69 0.00 2.35", "S -1.85 3.20 2.35", "S 1.79 3.19 2.30", "S -1.87 -3.14 2.31", "S 1.79 -3.16 2.31", "S 3.63 0.03 2.31"], "next_states_found": [{"higher_by_eV": {"HSE06": 0.04}, "net_spin_μB": 1, "structure": "One I lies 0.84 Å outwards and 0.28 Å sideways from a site of S, with 2 Ga at 2.73 Å. From it, that site's other neighbours are 1 Ga at 3.20 Å."}]}, {"charge": -1, "method": "HSE06", "net_spin_μB": 0, "structure": "One I lies 1.56 Å outwards and 0.67 Å sideways from a site of S, with 1 Ga at 2.64 Å. From it, that site's other neighbours are 2 Ga at 3.54 Å. Of the host's atoms, these have drawn together: Ga–Ga from 3.60 to 2.67 Å.", "Bader_charges_e": ["I -0.46"], "one_electron_levels_in_the_gap_eV": {"HSE06": ["0.10: filled, 62% on S, 36% on Ga", "0.23: filled, 59% on S, 33% on Ga, 7% on I", "1.22: filled, 57% on Ga, 29% on S, 14% on I"], "r²SCAN+rVV10 with spin–orbit coupling": ["0.10 (×2): filled", "0.25 (×2): filled", "1.14 (×2): filled"]}, "charge_correction_eV": 0.8, "nearest_atoms": ["I 0.29 0.17 3.93", "Ga -0.59 -1.88 1.19", "Ga -1.93 0.43 1.19", "Ga 1.50 0.87 1.68", "S -2.01 2.71 2.25", "S 1.33 -3.09 2.25", "S 3.48 -0.16 2.37", "S 1.60 3.10 2.37"], "next_states_found": [{"higher_by_eV": {"HSE06": 0.51}, "net_spin_μB": 0, "structure": "One Ga lies 0.44 Å inwards and 1.11 Å sideways from a site of Ga, with 3 Ga at 2.41 and 2.78 (×2) Å and 2 S at 2.43 Å. One I lies 0.49 Å outwards and 0.05 Å sideways from a site of S, with 2 Ga at 2.67 Å. Those two sites are 2.34 Å apart."}]}], "lowest_neutral_shapes_of_the_search": [{"method": "r²SCAN+rVV10, roughly, in the small cell", "above_the_lowest_eV": 0.0, "net_spin_μB": 1, "structure": "One I lies 0.47 Å outwards from a site of S, with 2 Ga at 2.67 Å. From it, that site's other neighbours are 1 Ga at 3.38 Å."}, {"method": "r²SCAN+rVV10, roughly, in the small cell", "above_the_lowest_eV": 0.03, "net_spin_μB": 1, "structure": "One I lies 0.86 Å outwards and 0.25 Å sideways from a site of S, with 2 Ga at 2.73 Å. From it, that site's other neighbours are 1 Ga at 3.16 Å."}], "run_times": ["r²SCAN+rVV10 single point in our DFT code (48 atoms): 14 s on 4 vCPUs (AMD EPYC).", "r²SCAN+rVV10 rough relaxations of the search, up to eight in turn, in our DFT code, 16 runs (48 atoms): 55 to 7,970 s each on 4 vCPUs (AMD EPYC, AMD EPYC 9755, Intel Xeon).", "relaxations with a learned potential, and not DFT (48 atoms): 8 s on one shared H100.", "r²SCAN+rVV10 single point in our DFT code, 5 runs (144 atoms): 38 to 222 s each on 16 vCPUs (AMD EPYC, AMD EPYC 9755).", "r²SCAN+rVV10 relaxation in our DFT code, 10 runs (144 atoms): 126 to 8,530 s each on 16 vCPUs (AMD EPYC 9755, Intel Xeon 6975P-C).", "HSE06 single point in our DFT code (144 atoms): 14 s on one H200.", "HSE06 relaxation in our DFT code, 8 runs (144 atoms): 14 to 62 s each on one H100.", "HSE06 search for a lower electronic state in our DFT code, 4 runs (144 atoms): 37 to 55 s each on one H100.", "r²SCAN+rVV10 search for a lower electronic state in our DFT code, 4 runs (144 atoms): 283 to 506 s each on 16 vCPUs (AMD EPYC 9755).", "screened hybrid single point in our DFT code (144 atoms): 35 s on one H200.", "screened hybrid single point with a search for a lower electronic state in our DFT code, 3 runs (144 atoms): 46 to 99 s each on one H100.", "rev-vdW-DF2 single point in our DFT code (144 atoms): 43 s on 16 vCPUs (AMD EPYC).", "rev-vdW-DF2 relaxation with a search for a lower electronic state in our DFT code, 3 runs (144 atoms): 153 to 543 s each on 16 vCPUs (AMD EPYC 9755).", "r²SCAN+rVV10 spin–orbit single point in our DFT code (144 atoms): 12 s on one H200.", "r²SCAN+rVV10 spin–orbit single point with a search for a lower electronic state in our DFT code, 3 runs (144 atoms): 13 to 33 s each on one H100."]}